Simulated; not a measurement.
{"formula": "CaYRh4Ge4", "space_group": "P4/mmm", "property": "optical response and colour of a metal", "method": {"name": "r²SCAN", "program": "dft", "known_error": "In our tests on 21 metals, its reflectance near 633 nm missed the measured one by 4 percentage points in the median, but by 19 to 28 in copper, TiN and AuAl₂, and in an earlier test by 38 in VN."}, "notes": ["The spectrum is that of independent particles, without local fields or spin–orbit coupling. The free electrons' damping isn't calculated, but taken as 0.1 eV. The transitions between bands are smeared by 0.1 eV, and their lifetimes, which would smooth peaks and dips, are left out.", "A reflectance is a flat surface's at normal incidence, and the colour is that of its mirror reflection in daylight. They and ε are means over polarisations. The film is free-standing and has that mean ε, and the sunlight is AM1.5G. The sphere is far smaller than the wavelength, and a value for a range is a mean over photon energy.", "The lowest plasmon is taken as the first energy at which ε₁ rises through zero with an ε₂ under 2, or under 5 if that zero is sharp. The strongest peak of energy loss can lie far higher. Over 8 eV ε₁ often grazes zero, so the plasmon can be many eV wide, and another zero could have counted. Its energy hasn't been tested against measurement."], "values": {"unscreened_plasma_energy_of_free_electrons_eV": 4.0, "least_unscreened_plasma_energy_over_polarisations_eV": 3.54, "polarisation_of_plasmon_and_onset": "along c", "lowest_plasmon_eV": 14.84, "interband_onset_eV": null, "reflectance_percent": {"450 nm": 41, "550 nm": 48, "633 nm": 52, "650 nm": 53}, "permittivity_at_633_nm": {"ε1": -1.2, "ε2": 17}, "interband_ε2": {"0.5 eV": 40, "0.75 eV": 30, "1 eV": 24, "1.25 eV": 24, "1.5 eV": 19, "2 eV": 16, "3 eV": 11, "5 eV": 7.0}, "plasmonic_quality_−ε1/ε2_at_633_nm": 0.07, "colour_CIELAB": {"L*": 75, "a*": 2, "b*": 8, "C*": 8}, "sunlight_absorbed_by_an_opaque_piece_percent": 45, "daylight_through_a_10_nm_film_percent": 33, "width_of_hyperbolic_range_eV": 0.0, "absorption_of_a_small_sphere_in_water_um2_per_um3": {"400 to 700 nm": 19, "700 to 1350 nm": 6.1}, "mean_interband_ε2_from_800_to_2500_nm": 26}, "structure": {"cell": {"a": 4.128, "c": 10.344}, "sites": [["Ca", "1a", 0, 0, 0], ["Y", "1d", 0.5, 0.5, 0.5], ["Rh", "4i", 0, 0.5, 0.2532], ["Ge", "2g", 0, 0, 0.3775], ["Ge", "2h", 0.5, 0.5, 0.1261]], "relaxed_in": "r²SCAN", "starting_structure": "a calculated one, made by putting other elements into a structure from the Materials Project or the Crystallography Open Database and relaxing it with the learned potential PET-OMat"}, "ground_state": {"method": "r²SCAN", "program": "dft", "energy_above_hull_meV_per_atom": 3, "magnetic_order": "none"}, "notes_on_the_results": {"notes": ["The free electrons' plasma energy is 4.00 eV (3.5 across c and 4.8 along c). The plasmon is given for light polarised along c, where the crystal conducts best. That polarisation's ε₁ first rises through zero at 2.52 eV, but with an ε₂ of 7.0 that is too damped to count as a plasmon. The lowest zero that is sharp, or has little loss, is the plasmon at 14.84 eV.", "For light polarised along c, the ε₂ of the transitions between bands is already over 1 at 0.3 eV, the lowest energy that is looked at, so no onset is given. A clear window, in which it stays under 1 just above the plasmon, is looked for only where the plasmon lies under 5 eV.", "At 633 nm, depending on the polarisation, it reflects 53% across c and 50% along c, a contrast of 3 points.", "The absorption of a small sphere of it in water has no strong, clear peak between 0.5 and 5 eV, but rises to 57 μm² per μm³ by 5 eV. The sphere's plasmon needs ε₁ near −3.5 and a small ε₂.", "From 5.41 eV to 7.75 eV, ε₁ is negative for one polarisation and positive for another, and that is the widest of several such stretches. But to count as hyperbolic it has to be larger in size than ε₂ in both, and no such range is 0.05 eV wide. Within that stretch it comes nearest at 7.39 eV, where ε is 0.91 + 6.3i across c and −0.92 + 6.3i along c."]}, "run_times": {"this_property": ["r²SCAN single point with independent-particle optics (10 atoms, 384 k-points, 192-point k-mesh for the optics, 157 bands, k·p interpolation between the k-points): 91 s on 4 vCPUs (AMD EPYC)."]}}